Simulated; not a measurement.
{"formula": "NiCo3F8", "space_group": "P1", "property": "orbital make-up of the electronic states", "method": {"name": "r²SCAN+U (U = 2.4 eV on Ni and 2.3 eV on Co), with Löwdin's projections of the states", "program": "our DFT code", "known_error": "In our tests on eleven compounds of Cr to Ni, VASP's U, which acts on other orbitals than our DFT code's, gave the d states 1 to 9 points more of the valence edge, in one made the lowest empty state another band's, and moved the d states' centre up by up to 0.4 eV and the anion's p down by up to 0.6 in the five where those were compared, while another choice of orbitals often changes a share by 10 to 60% of itself."}, "notes": ["Our DFT code projects the states on free atoms' orbitals, made orthogonal by Löwdin's method, and our own script averages over energy, so counts and shares are approximate.", "A shell's centre is the mean energy of the middle 80% of its filled states, over all its element's atoms, and its marks are the means around their 10% and 90% points. Its count includes its share of the bonds, so a formally empty shell has one too.", "What a shell has below the lowest energy that is counted, as in the 2s bands of N, O and F, is left out, so its count can be short.", "Energies are from the valence-band top, and states are counted down to −12 eV. A shell may have gaps between its marks, so its centre is a mean and needn't be a level. Weight in a distant band can pull a mark far out, and the centre too.", "The U lowers the filled states of the shell that it acts on and raises the empty ones, so these figures depend on its size.", "The shares of the highest filled and the lowest empty state are means over any states that are degenerate with them. Those within 0.3 eV can differ, since a flatter band nearby can outweigh that state.", "The rest of the states lies in shells that aren't named, such as most elements' outer s, or in no orbital, as between the atoms. Most metals' empty p shells aren't projected on, so their neighbours' counts and shares take in part of that weight.", "The remaining notes are on the crystal's structure and ground state.", "In our tests on five chlorides and bromides, the gap in r²SCAN with a U was up to 1.5 eV too narrow. We have tested no fluoride, whose gap may be several eV too narrow.", "r²SCAN+U can choose the wrong magnetic order, or give one to a crystal that really has none.", "With a U, an order of the d orbitals can distort a crystal far more than it really does."], "caution": "The crystal's structure or ground state is in some doubt; see the notes after the results.", "values": {"filled_shells": {"Ni 3d": {"electrons_per_atom": 8.1, "centre_eV": -2.86, "lower_mark_eV": -6.0, "upper_mark_eV": -1.3}, "Co 3d": {"electrons_per_atom": 7.1, "centre_eV": -2.31, "lower_mark_eV": -5.6, "upper_mark_eV": -0.2}, "F 2p": {"electrons_per_atom": 5.7, "centre_eV": -4.14, "lower_mark_eV": -6.2, "upper_mark_eV": -1.7}}, "shares_within_0.3_eV_of_the_valence_band_top_percent": {"Co 3d": 82, "F 2p": 17, "Ni 3d": 1, "the rest": 1}, "shares_within_0.3_eV_of_the_conduction_band_bottom_percent": {"Co 3d": 65, "Ni 3d": 29, "F 2p": 5, "the rest": 2}, "shares_of_the_highest_filled_state_percent": {"Co 3d": 79, "F 2p": 20, "Ni 3d": 1, "the rest": 1}, "shares_of_the_lowest_empty_state_percent": {"Co 3d": 68, "Ni 3d": 23, "F 2p": 4, "the rest": 6}}, "structure": {"cell": {"a": 4.025, "b": 6.686, "c": 6.687, "alpha": 72.41, "beta": 89.86, "gamma": 72.83}, "sites": [["Ni", "1a", 0, 0, 0], ["Co", "1a", 0.5892, 0.8041, 0.3954], ["Co", "1a", 0.6883, 0.6162, 0.9946], ["Co", "1a", 0.8983, 0.1908, 0.4], ["F", "1a", 0.0602, 0.8771, 0.3334], ["F", "1a", 0.1554, 0.6859, 0.9923], ["F", "1a", 0.4315, 0.1265, 0.4021], ["F", "1a", 0.5308, 0.9387, 0.0479], ["F", "1a", 0.6702, 0.6783, 0.6936], ["F", "1a", 0.7383, 0.5279, 0.3181], ["F", "1a", 0.8569, 0.2787, 0.0727], ["F", "1a", 0.9381, 0.1282, 0.7022]], "relaxed_in": "r²SCAN+U (U = 2.4 eV on Ni and 2.3 eV on Co)", "starting_structure": "a calculated one from the Alexandria database"}, "ground_state": {"method": "r²SCAN+U", "program": "our DFT code", "energy_above_hull_meV_per_atom": 109, "magnetic_order": "antiferromagnetic"}, "notes_on_the_results": {"notes": ["The remaining notes are on the crystal's structure and ground state.", "The crystal's structure is within 0.1 Å of space group Cm.", "The crystal's relaxation began in space group Cm with 12 atoms in the primitive cell, and didn't keep that symmetry.", "The electrons with a U may settle in several states, and this is the lowest that a search found in this cell."]}, "run_times": {"this_property": ["Our DFT code, r²SCAN+U single point with density of states (24 atoms, 4×4×4 k-mesh, 648-point k-mesh for the density of states, spin-polarised): 4.3 min on 16 vCPUs (AMD EPYC)."]}}